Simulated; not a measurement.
{"formula": "Au7Ga3Sn", "space_group": "C2/m", "property": "relaxed structure and formation energy", "method": {"name": "r²SCAN", "program": "dft", "known_error": "On alloys and other crystals with few anions or none in our tests, it missed measured formation enthalpies by 0.05 eV per atom and volumes by 1.5% on average. Its competing phases and elements may have used any of our builds. Put on one zero, their energies agreed within 0.13 meV per atom in nine of ten, but about one magnetic run in fifty ended in another state."}, "notes": ["A learned potential took the relaxation's first steps, and DFT finished it. No distortion of lower symmetry was looked for, except any that an order of spins or orbitals brings, so the crystal may be unstable against one.", "The values with spin–orbit coupling rest on a further run, with no atom moved. All the others leave it out.", "The hull is built from a list of measured and predicted phases of these elements, in the same method. Most of those were relaxed by a learned potential and then loosely by DFT, which in a few left the potential's cell as it was.", "In our tests the cohesive energies of 22 transition metals missed by 0.4 eV per atom on average, and a compound carries its elements' errors in proportion.", "The states at the Fermi level are averaged over about 0.1 eV.", "A label such as Au1 counts that element's sites, in the structure's order.", "The formation energy is relative to fcc Au, α-Ga and grey Sn.", "Our list of phases has no other structure of this formula, so none was compared.", "r²SCAN puts grey tin, the reference for Sn, about 0.1 eV per atom too far below white tin, the metal (against the real difference in Mehl et al., arXiv:2010.07168). So a metal's formation energy can be about 0.1 eV too high for each Sn atom, as our fit to measured intermetallics also finds, with a wide scatter. That changes its energy above the hull only where elemental Sn is a competing phase."], "structure": {"cell": {"a": 8.821, "b": 8.11, "c": 6.064, "beta": 101.94}, "sites": [["Au", "2a", 0, 0, 0], ["Au", "4i", 0.2891, 0, 0.7822], ["Au", "8j", 0.2235, 0.3286, 0.7227], ["Ga", "2d", 0, 0.5, 0.5], ["Ga", "4g", 0, 0.3108, 0], ["Sn", "2c", 0, 0, 0.5]], "relaxed_in": "r²SCAN", "before_relaxation": {"source": "a calculated one from the Alexandria database", "space_group": "C2/m", "cell": {"a": 9.025, "b": 8.376, "c": 5.749, "beta": 98.11}, "sites": [["Au", "2a", 0, 0, 0], ["Au", "4i", 0.2878, 0, 0.8085], ["Au", "8j", 0.2207, 0.3256, 0.7142], ["Ga", "2d", 0, 0.5, 0.5], ["Ga", "4g", 0, 0.3078, 0], ["Sn", "2c", 0, 0, 0.5]]}}, "values": {"formation_energy_eV_per_atom": -0.043, "energy_above_hull_meV_per_atom": 109, "cohesive_energy_eV_per_atom": 3.29, "band_gap_eV": 0.0, "states_at_fermi_level_per_eV_per_atom": 0.3, "unenhanced_sommerfeld_coefficient_mJ_per_K2_per_mol_of_atoms": 0.7, "density_g_per_cm3": 13.35, "volume_Å3_per_atom": 19.29, "magnetic_order": "none", "formation_energy_with_spin_orbit_eV_per_atom": -0.041, "band_gap_with_spin_orbit_eV": 0.0, "states_at_fermi_level_with_spin_orbit_per_eV_per_atom": 0.31, "dimensions_of_bonding": 3, "is_polar": false, "nearest_neighbours_Å": {"Au–Ga": 2.52, "Au–Sn": 2.76}, "neighbours": {"Au1": "2 Ga at 2.52 Å (180° apart), 6 Au (4 at 3.00 and 2 at 3.10 Å) and 2 Sn at 3.03 Å", "Au2": "3 Ga (2 at 2.56 and 1 at 2.78 Å), 3 Au (2 at 2.73 and 1 at 3.10 Å) and 1 Sn at 2.76 Å", "Au3": "3 Ga (1 at 2.56, 1 at 2.85 and 1 at 2.89 Å), 6 Au at 2.73 to 3.34 Å and 2 Sn at 3.33 and 3.42 Å", "Ga1": "6 Au (4 at 2.56 and 2 at 2.78 Å)", "Ga2": "7 Au at 2.52 to 2.89 Å and 1 Ga at 3.07 Å", "Sn": "12 Au at 2.76 to 3.42 Å"}, "shortest_distances_of_other_pairs_Å": {"Ga–Sn": 3.94}, "lowest_mixture_of_other_formulas": [{"formula": "Au3Ga2", "space_group": "Pnma", "share_of_atoms": 0.682, "formation_energy_eV_per_atom": -0.187, "structure_is_from": "Alexandria"}, {"formula": "AuSn", "space_group": "P6_3/mmc", "share_of_atoms": 0.182, "formation_energy_eV_per_atom": -0.13, "structure_is_from": "the Materials Project"}, {"formula": "Au", "share_of_atoms": 0.136}], "energy_above_that_mixture_meV_per_atom": 109}, "notes_on_the_results": {"notes": ["No lower state came from starting with parallel spins."]}, "run_times": {"relaxation_and_ground_state": ["The learned potential PET-MAD, first guess at the structure, which DFT may not use (11 atoms): 11 s on 4 vCPUs (Intel Xeon).", "r²SCAN single point, 2 runs (11 atoms): 21 s (48 k-points, spin-polarised) and 22 s (180 k-points, light settings) on 4 vCPUs (Intel Xeon).", "r²SCAN single point, 3 runs (11 atoms): from 13 s (180 k-points, spin-polarised, light settings) to 22 s (420 k-points) on 16 vCPUs (Intel Xeon), summing to 53 s.", "r²SCAN relaxation, 3 runs (11 atoms): from 33 s (196 k-points, 9 steps) to 46 s (420 k-points, 7 steps) on 16 vCPUs (Intel Xeon), summing to 1.9 min.", "r²SCAN single point with band energies (11 atoms, 245 k-points, bands at 293 k-points): 28 s on 16 vCPUs (Intel Xeon).", "r²SCAN single point with density of states (11 atoms, 108 k-points, 864-point k-mesh for the density of states): 21 s on 16 vCPUs (Intel Xeon).", "r²SCAN+SOC single point with density of states (11 atoms, 108 k-points, 864-point k-mesh for the density of states): 78 s on 16 vCPUs (Intel Xeon).", "Together these used 82 vCPU-minutes."]}}